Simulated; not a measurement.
{"formula": "La2Mg3Zn", "space_group": "R-3m", "property": "orbital make-up of the electronic states", "method": {"name": "r²SCAN, with Löwdin's projections of the states", "program": "our DFT code", "known_error": "In our tests on 61 crystals, our DFT code and VASP agreed within 0.05 eV on a centre and 1 point on a share nine times in ten, but another choice of orbitals often changes a share by 10 to 60% of itself, and typically moves a centre by 0.1 eV, or by 0.3 for an early metal's d and 0.7 for a metal's p."}, "notes": ["Our DFT code projects the states on free atoms' orbitals, made orthogonal by Löwdin's method, and our own script averages over energy, so counts and shares are approximate.", "A shell's centre is the mean energy of the middle 80% of its filled states, over all its element's atoms, and its marks are the means around their 10% and 90% points. Its count includes its share of the bonds, so a formally empty shell has one too.", "In our tests against measurement (in arXiv:1505.05245 and arXiv:2007.11150), r²SCAN put the d states of Zn and Cd 1.6 to 3.2 eV too high.", "Energies are from the Fermi level, and states are counted down to −12 eV, or −17 for La 5d and Zn 3d. A shell may have gaps between its marks, so its centre is a mean and needn't be a level. Weight in a distant band can pull a mark far out, and the centre too.", "Densities of states are of both spins, and are converged to about 5%, except beside narrow peaks and in dips. Those at the Fermi level are averaged over about 0.1 eV, so beside a steep edge they take in its tail.", "The rest of the states lies in shells that aren't named, such as most elements' outer s, or in no orbital, as between the atoms. Most metals' empty p shells aren't projected on, so their neighbours' counts and shares take in part of that weight.", "The d shell of La is wide enough to take in part of the neighbours' states, so its weight in the filled states and at the Fermi level can be too high.", "The f shell of La is empty in the free atom, so its count is mixed in from other states, and its weight in the filled states and at the Fermi level depends much on the projection."], "structure": {"cell": {"a": 6.027, "c": 14.918}, "sites": [["La", "6c", 0, 0, 0.371], ["Mg", "9d", 0.5, 0, 0.5], ["Zn", "3a", 0, 0, 0]], "relaxed_in": "r²SCAN", "starting_structure": "a calculated one from the Alexandria database"}, "values": {"filled_shells": {"La 5d": {"electrons_per_atom": 2.8, "centre_eV": -1.21, "lower_mark_eV": -3.5, "upper_mark_eV": -0.3}, "La 4f": {"electrons_per_atom": 0.1, "centre_eV": -0.7, "lower_mark_eV": -2.4, "upper_mark_eV": -0.1}, "Zn 3d": {"electrons_per_atom": 10.0, "centre_eV": -7.0, "lower_mark_eV": -7.1, "upper_mark_eV": -6.9}}, "states_at_the_fermi_level_per_eV_per_atom": 0.63, "mean_states_per_eV_per_atom_in_ranges_from_the_fermi_level": {"−1.5 to 0 eV": 0.68, "−0.3 to 0 eV": 0.58, "0 to 0.3 eV": 0.88, "0 to 1.5 eV": 0.9}, "shares_at_the_fermi_level_percent": {"La 5d": 61, "La 4f": 6, "the rest": 32}, "states_at_the_fermi_level_per_eV_per_atom_of_its_element": {"La 5d": 1.16, "La 4f": 0.12, "Zn 3d": 0.006}}, "ground_state": {"method": "r²SCAN", "program": "our DFT code", "energy_above_hull_meV_per_atom": 30, "magnetic_order": "none"}, "notes_on_the_results": {"notes": ["Within 1.5 eV of the Fermi level the density of states, per eV and atom and averaged over about 0.1 eV, is highest (1.56) at +0.85 eV. It stays above half of that from +0.58 to +1.03 eV. Within 1.5 eV of the Fermi level it is lowest (0.16) at −1.40 eV."]}, "run_times": {"this_property": ["Our DFT code, r²SCAN single point with density of states (6 atoms, 7×7×7 k-mesh, 13×13×13 k-mesh for the density of states): 11 s on 16 vCPUs (AMD EPYC)."]}}